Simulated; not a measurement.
{"formula": "Ba3Zn3Ge2", "space_group": "Cmcm", "property": "electric field gradients and quadrupole couplings", "method": {"name": "r²SCAN", "program": "dft", "known_error": "In our tests on 74 crystals, 83 quadrupole couplings of various elements lay typically 10% from the measured ones, and within 25% four times in five, though small ones can be far off."}, "notes": ["The gradients are for atoms at rest. Vzz is the tensor's principal value of largest size. A coupling is the size of eQVzz/h, for the isotope's tabulated quadrupole moment Q (Stone, IAEA, INDC(NDS)-0833, 2021). A site's number counts its element's sites in the structure's order."], "caution": "Some of these results are doubtful; see the notes after them.", "structure": {"cell": {"a": 4.404, "b": 12.559, "c": 17.175}, "sites": [["Ba", "4c", 0, 0.0492, 0.25], ["Ba", "8f", 0, 0.3466, 0.0908], ["Zn", "4c", 0, 0.7575, 0.25], ["Zn", "8f", 0, 0.0697, 0.0563], ["Ge", "8f", 0, 0.3637, 0.6128]], "relaxed_in": "r²SCAN", "starting_structure": "a calculated one from the Alexandria database"}, "values": {"sites": {"Ba1": {"Vzz_1e21_V_per_m2": 7.45, "asymmetry": 0.73, "isotope": "137Ba", "quadrupole_coupling_size_MHz": 42.5, "highest_NQR_line_MHz": 23.1}, "Ba2": {"Vzz_1e21_V_per_m2": -8.58, "asymmetry": 0.64, "isotope": "137Ba", "quadrupole_coupling_size_MHz": 49.0, "highest_NQR_line_MHz": 26.1}, "Zn1": {"Vzz_1e21_V_per_m2": 6.75, "asymmetry": 0.02, "Vzz_axis": "along a", "isotope": "67Zn", "quadrupole_coupling_size_MHz": 19.9, "highest_NQR_line_MHz": 5.97}, "Zn2": {"Vzz_1e21_V_per_m2": 10.6, "asymmetry": 0.13, "Vzz_axis": "at 88° to its shortest bond (to Ge)", "isotope": "67Zn", "quadrupole_coupling_size_MHz": 31.2, "highest_NQR_line_MHz": 9.34}, "Ge": {"Vzz_1e21_V_per_m2": 7.0, "asymmetry": 0.47, "isotope": "73Ge", "quadrupole_coupling_size_MHz": 33.2, "highest_NQR_line_MHz": 5.43}}}, "ground_state": {"method": "r²SCAN", "program": "dft", "energy_above_hull_meV_per_atom": 73, "magnetic_order": "none"}, "notes_on_the_results": {"notes": ["At Ba1, Ba2 and Ge, a coarser mesh of k-points may change the gradient by up to a quarter, or by 0.04 × 10²¹ V/m² where it is small."]}, "run_times": {"this_property": ["r²SCAN single point with electric field gradients, 2 runs (16 atoms): 17 s (192 k-points) and 31 s (450 k-points) on 16 vCPUs (AMD EPYC)."]}}